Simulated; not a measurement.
{"formula": "Ba2Ni2Ga3", "space_group": "C2/m", "property": "relaxed structure and formation energy", "method": {"name": "r²SCAN", "program": "dft", "known_error": "On alloys and other crystals with few anions or none in our tests, it missed measured formation enthalpies by 0.05 eV per atom and volumes by 1.5% on average. Its competing phases and elements may have used any of our builds. Put on one zero, their energies agreed within 0.13 meV per atom in nine of ten, but about one magnetic run in fifty ended in another state."}, "notes": ["A learned potential took the relaxation's first steps, and DFT finished it. No distortion of lower symmetry was looked for, except any that an order of spins or orbitals brings, so the crystal may be unstable against one.", "The hull is built from a list of measured and predicted phases of these elements, in the same method. Most of those were relaxed by a learned potential and then loosely by DFT, which in a few left the potential's cell as it was.", "In our tests the cohesive energies of 22 transition metals missed by 0.4 eV per atom on average, and a compound carries its elements' errors in proportion.", "The states at the Fermi level are averaged over about 0.1 eV.", "A label such as Ga1 counts that element's sites, in the structure's order.", "The formation energy is relative to bcc Ba, ferromagnetic fcc Ni and α-Ga.", "Our list of phases has no other structure of this formula, so none was compared."], "structure": {"cell": {"a": 11.832, "b": 4.044, "c": 7.751, "beta": 124.85}, "sites": [["Ba", "4i", 0.3654, 0, 0.2412], ["Ni", "4i", 0.3854, 0, 0.8003], ["Ga", "2a", 0, 0, 0], ["Ga", "4i", 0.1635, 0, 0.4342]], "relaxed_in": "r²SCAN", "before_relaxation": {"source": "a calculated one from the Alexandria database", "space_group": "C2/m", "cell": {"a": 11.907, "b": 4.073, "c": 7.849, "beta": 124.15}, "sites": [["Ba", "4i", 0.3654, 0, 0.2416], ["Ni", "4i", 0.3837, 0, 0.7999], ["Ga", "2a", 0, 0, 0], ["Ga", "4i", 0.1617, 0, 0.4344]]}}, "values": {"formation_energy_eV_per_atom": -0.369, "energy_above_hull_meV_per_atom": 68, "cohesive_energy_eV_per_atom": 3.5, "band_gap_eV": 0.0, "states_at_fermi_level_per_eV_per_atom": 0.58, "unenhanced_sommerfeld_coefficient_mJ_per_K2_per_mol_of_atoms": 1.36, "density_g_per_cm3": 6.56, "volume_Å3_per_atom": 21.74, "magnetic_order": "none", "dimensions_of_bonding": 3, "is_polar": false, "nearest_neighbours_Å": {"Ni–Ga": 2.43, "Ba–Ni": 3.14}, "neighbours": {"Ba": "4 Ni (1 at 3.14, 2 at 3.45 and 1 at 3.56 Å), 8 Ga at 3.39 to 3.68 Å and 5 Ba (1 at 3.41, 2 at 3.72 and 2 at 4.04 Å)", "Ni": "5 Ga (2 at 2.43, 1 at 2.54 and 2 at 2.55 Å), 1 Ni at 2.71 Å and 4 Ba (1 at 3.14, 2 at 3.45 and 1 at 3.56 Å)", "Ga1": "4 Ni at 2.43 Å, 2 Ga at 2.76 Å and 6 Ba (2 at 3.60 and 4 at 3.68 Å)", "Ga2": "3 Ni (1 at 2.54 and 2 at 2.55 Å), 3 Ga (2 at 2.63 and 1 at 2.76 Å) and 5 Ba (2 at 3.39, 1 at 3.47 and 2 at 3.57 Å)"}, "lowest_mixture_of_other_formulas": [{"formula": "BaNi2Ga3", "space_group": "Cmcm", "share_of_atoms": 0.482, "formation_energy_eV_per_atom": -0.483, "structure_is_by_analogy": true}, {"formula": "Ba8Ga7", "space_group": "P2_13", "share_of_atoms": 0.268, "formation_energy_eV_per_atom": -0.468, "structure_is_from": "the Materials Project"}, {"formula": "BaNi2Ga", "space_group": "R-3m", "share_of_atoms": 0.25, "formation_energy_eV_per_atom": -0.313, "structure_is_from": "OQMD"}], "energy_above_that_mixture_meV_per_atom": 68}, "notes_on_the_results": {"notes": ["No lower state came from starting with parallel or opposed spins."]}, "run_times": {"relaxation_and_ground_state": ["The learned potential PET-OMat, first guess at the structure, which DFT may not use (7 atoms): 9 s on 4 vCPUs (Intel Xeon).", "r²SCAN single point, 9 runs (7 atoms): from 10 s (240 k-points, light settings) to 24 s (225 k-points, spin-polarised, light settings) on 4 vCPUs (AMD EPYC), summing to 2.3 min.", "r²SCAN single point, 5 runs: from 9 s (7 atoms, 640 k-points) to 17 s (14 atoms, 144 k-points, spin-polarised, light settings) on 16 vCPUs (AMD EPYC), summing to 66 s.", "r²SCAN relaxation (7 atoms, 240 k-points, 6 steps): 11 s on 16 vCPUs (AMD EPYC).", "r²SCAN single point with band energies (7 atoms, 288 k-points, bands at 418 k-points): 11 s on 16 vCPUs (AMD EPYC).", "Together these used 33 vCPU-minutes."]}}